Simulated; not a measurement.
{"formula": "Mn3AuN", "space_group": "Pm-3m", "property": "surface energy and work function", "of": {"face": "(1 0 0)", "terminations": ["MnAu, with Mn2N at 2.01 Å beneath it as cut", "Mn2N, with MnAu at 2.01 Å beneath it as cut"]}, "method": {"name": "r²SCAN on a slab", "program": "dft", "known_error": "In our r²SCAN tests on four faces of Fe and Ni, work functions were 0.25 to 1.0 eV too low, and Fe's mean surface energy matched measurement; other magnets' are untested."}, "notes": ["The slab was started in the crystal's magnetic order, and no other was tried at the face.", "The surface stress is rough: in our test on one face of a metal, it went from 0.8 to 1.9 N/m with the mesh and the thickness.", "The moments are sizes, for each element's outermost atoms, however deep those lie. Each is within a sphere whose radius is about 0.4 of its atom's shortest bond, so a change in that bond at the face changes the value by that alone.", "The cut breaks 24.8 Mn–Au (2.84 Å), 24.8 Mn–Mn (2.84 Å) and 6.2 Mn–N (2.01 Å) bonds per nm², for the two new faces together.", "The slab's two sides differ, so its energy and stress are their means, and any pair of numbers is in the order of the terminations.", "The slab is bare and stoichiometric. A learned potential (PET-OMat) chose its cut and starting positions, from which r²SCAN relaxed it, with its middle held. A reconstruction may have been missed, and no other thickness was tried.", "The values leave out spin–orbit coupling.", "The remaining notes are on the crystal's structure and ground state.", "r²SCAN can give a metal moments that are too large, or that the real one lacks, and can choose the wrong order.", "r²SCAN's large moments on Mn made several metals' volumes over 5% too large in our tests."], "caution": "The crystal's structure or ground state is in some doubt; see the notes after the results.", "values": {"mean_surface_energy_J_per_m2": 1.51, "work_function_eV": [4.19, 3.72], "mean_tensile_surface_stress_averaged_over_directions_N_per_m": 1.2, "outer_atoms_move_out_from_slab_middle_A": [{"Mn": 0.15, "Au": -0.12}, {"Mn": -0.01, "N": 0.03}], "moment_within_spheres_of_topmost_atoms_μB": [{"Mn": 3.97}, {"Mn": 3.48}], "their_moment_within_spheres_in_the_crystal_μB": [{"Mn": 3.29}, {"Mn": 3.29}]}, "structure": {"cell": {"a": 4.017}, "sites": [["Mn", "3c", 0, 0.5, 0.5], ["Au", "1a", 0, 0, 0], ["N", "1b", 0.5, 0.5, 0.5]], "relaxed_in": "r²SCAN", "starting_structure": "a calculated one from the Materials Cloud three-dimensional crystals database, as copied in the data set Massive Atomic Diversity", "slab": {"atoms": 15, "thickness_A": 12.1, "surface_cell": {"a": 4.02, "b": 4.02, "gamma": 90.0}}}, "ground_state": {"method": "r²SCAN", "program": "dft", "energy_above_hull_meV_per_atom": 0, "magnetic_order": "ferromagnetic", "kind_of_order_is_decided_in_this_method": false}, "notes_on_the_results": {"notes": ["The remaining notes are on the crystal's structure and ground state.", "The magnetic order is undecided, since the lowest states are too close to rank with confidence."]}, "run_times": {"this_property": ["The learned potential PET-OMat, first guess at the structure, which DFT may not use (5 atoms): 11 s on 4 vCPUs (Intel Xeon).", "The learned potential PET-OMat, screening and relaxations of candidate slabs, 3 runs (at most 96 atoms): from 20 s (1 face) to 1.9 min (7 faces) on 16 vCPUs, summing to 2.7 min.", "r²SCAN relaxation in a fixed cell, 5 runs (spin-polarised, cell with vacuum): from 31 s (25 atoms, 49 k-points, 6 steps) to 2.1 min (40 atoms, 35 k-points, 5 steps) on 16 vCPUs, summing to 6.1 min.", "r²SCAN single point, 7 runs (spin-polarised): from 31 s (25 atoms, 100 k-points, cell with vacuum) to 8.2 min (50 atoms, 60 k-points, cell with vacuum) on 16 vCPUs, summing to 18 min.", "r²SCAN single point, 3 runs (5 atoms, spin-polarised): from 49 s (3,332 k-points) to 2.1 min (3,220 k-points) on 4 vCPUs (Intel Xeon), summing to 4.8 min.", "Together these used 7.5 vCPU-hours.", "These runs were for 5 cuts of its faces together."]}}